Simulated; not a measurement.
{"formula": "P3N5", "space_group": "C2/c", "property": "band gap under pressure", "method": {"name": "r²SCAN, from cells of slightly less and more volume with the shape and atoms relaxed, at 0 K", "program": "dft", "known_error": "In our tests of r²SCAN on nine mostly stiff crystals without moments, the gap's dE/d ln V was on average 1.0 eV from the measured one and its dE/dP 7 meV per GPa, though a soft crystal's error per GPa can be many times that."}, "notes": ["The remaining notes are on the crystal's structure and ground state.", "A measured crystal that otherwise matches it is reported with a distortion to a lower symmetry, which the calculated one lacks.", "The gap in r²SCAN is typically 20 to 30% too narrow, by our tests."], "caution": "Some of these results are doubtful; see the notes after them.", "values": {"gap_slope_with_pressure_meV_per_GPa": null, "gap_slope_with_log_volume_eV": null, "least_direct_gap_slope_with_log_volume_eV": -4.31, "hydrostatic_bulk_modulus_GPa": 150}, "measured": ["Measured on P3N5 (Imm2): bulk modulus 116 GPa (powder, synchrotron XRD in a diamond anvil cell to 32.6 GPa)."], "structure": {"cell": {"a": 8.132, "b": 5.863, "c": 9.182, "beta": 115.73}, "sites": [["P", "4e", 0, 0.4825, 0.25], ["P", "8f", 0.134, 0.204, 0.0551], ["N", "4a", 0, 0, 0], ["N", "8f", 0.1315, 0.3612, 0.1914], ["N", "8f", 0.1448, 0.3554, 0.9001]], "relaxed_in": "r²SCAN", "starting_structure": "a calculated one from the Materials Project"}, "ground_state": {"method": "r²SCAN", "program": "dft", "energy_above_hull_meV_per_atom": 0, "band_gap_eV": 4.15, "magnetic_order": "none"}, "notes_on_the_results": {"notes": ["With 2% less and more volume (steps of 0.02 in ln V), and the shape and atoms relaxed, the pressure changes by +2.99 and −2.99 GPa, which is a bulk modulus of 150 GPa. Each 1% of volume changes a by 0.28%, b by 0.37% and c by 0.26%, and the angles too.", "The r²SCAN gap changes by +41 meV when squeezed and by −50 meV when stretched. Those make no single slope. The squeezed side alone gives a dE/d ln V of −2.05 eV and the stretched side −2.48, and neither counts as a result.", "The least direct gap changes by +85 meV when squeezed and by −87 meV when stretched, so its dE/d ln V is −4.31 eV and its dE/dP is 28.8 meV per GPa."]}, "run_times": {"this_property": ["r²SCAN relaxation in a fixed cell, 7 runs (16 atoms, 192 k-points): from 8 s (2 steps) to 21 s (6 steps) on 16 vCPUs (AMD EPYC), summing to 1.7 min.", "r²SCAN single point with band energies, 3 runs (16 atoms, bands at 47 k-points): from 20 s (50 k-points) to 20 s (48 k-points) on 4 vCPUs (AMD EPYC), summing to 60 s.", "Together these used 31 vCPU-minutes."]}}